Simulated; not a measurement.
{"formula": "NaLiBa2H6", "space_group": "Fm-3m", "property": "refractive index and optical absorption", "method": {"name": "r²SCAN by independent particles, moved to HSE06's gap, without excitons, local fields, phonons or spin–orbit coupling", "program": "dft", "known_error": "In our tests on 54 crystals with direct gaps over 1.2 eV, it missed the refractive index measured below the gap by 3% on average, while Abbe numbers were about a quarter too high, and absorption near the edge was often only half the measured."}, "notes": ["The onsets share the error of HSE06's gap. In our tests on 150 semiconductors to which it gave 1 to 4 eV, HSE06 missed the measured gap by 0.3 eV on average, and was up to about 1 eV too narrow in ionic ones.", "The remaining notes are on the crystal's structure and ground state.", "The gap in r²SCAN is typically 20 to 30% too narrow, by our tests."], "structure": {"cell": {"a": 8.222}, "sites": [["Na", "4a", 0, 0, 0], ["Li", "4b", 0.5, 0.5, 0.5], ["Ba", "8c", 0.25, 0.25, 0.25], ["H", "24e", 0.2621, 0, 0]], "relaxed_in": "r²SCAN", "starting_structure": "a calculated one from the Open Quantum Materials Database"}, "values": {"refractive_index_at_long_wavelengths": 2.02, "electronic_permittivity": 4.08, "refractive_index_at_589_nm": 2.11, "abbe_number": 15, "onset_of_direct_absorption_at_1_per_μm_eV": 3.54, "onset_above_band_gap_eV": 0.39, "onset_of_direct_absorption_at_10_per_μm_eV": 4.19, "direct_absorption_at_589_nm_per_μm": 0, "efficiency_of_an_ideal_solar_cell_0.5_μm_thick_by_direct_absorption_percent": 1.0}, "ground_state": {"method": "r²SCAN", "program": "dft", "energy_above_hull_meV_per_atom": 13, "magnetic_order": "none"}, "notes_on_the_results": {"notes": ["Every transition is moved up by 0.39 eV, which makes the least direct gap 3.15 eV, as in HSE06. That is also its band gap.", "The transition across r²SCAN's least direct gap, at X, is forbidden or nearly so: its Kane energy 2|p|²/m is under 0.01 eV. The first transition at that point whose mean Kane energy is 1 eV or more lies 0.38 eV higher.", "Direct absorption that is under 1 per μm, but can still matter in a thick piece, begins at the least direct gap of 3.15 eV.", "Up to 10 eV, the mean ε₂, smoothed by 0.1 eV, has peaks of 8.6 at 5.4 eV, 5.9 at 6.9 eV and 2.2 at 8.8 eV.", "Sunlight (AM1.5G) offers 1.2 mA/cm² above the band gap of 3.15 eV, of which a film 500 nm thick on a mirror, with no reflection at its front, absorbs 0.4. With only the radiative loss of a perfect absorber with that gap, a film's efficiency would be 1.0%."]}, "run_times": {"this_property": ["HSE06 single point (10 atoms, 4×4×4 k-mesh): 5 s on 16 vCPUs (Intel Xeon).", "r²SCAN single point with independent-particle optics (10 atoms, 5×5×5 k-mesh, 60 bands, k·p interpolation between the k-points): 19 s on 4 vCPUs (Intel Xeon).", "r²SCAN single point with independent-particle optics (10 atoms, 5×5×5 k-mesh, 1 k-point for the optics, 27 empty bands): 6 s on 4 vCPUs (Intel Xeon).", "Together these used 3.0 vCPU-minutes."]}}